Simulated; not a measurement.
{"formula": "Sr6Y2Al4O15", "space_group": "C2", "property": "dielectric response", "method": {"name": "r²SCAN perturbation theory, at 0 K", "program": "dft", "known_error": "In our tests against measurements, in r²SCAN, electronic permittivities of main-group and closed-shell compounds were typically 4% too high (65 crystals), and static ones under 20 were 4% off (85, mostly measured at room temperature)."}, "notes": ["The indices and the reflectance, at normal incidence, hold well below the gap and above the vibrations, and the polarisability is by Clausius and Mossotti's relation. A single permittivity is a mean over directions, and the single index and the reflectance follow from the mean electronic permittivity. The principal indices are listed lowest first, and the birefringence is their spread.", "Tensors have x along a and y in the plane of a and b, and a Born tensor is that of the atom at its site's listed position, with a row for each direction of the field. An element's sites are numbered in the structure's order.", "The listed frequencies are harmonic, at Γ and transverse, with each degenerate set given once. Stability away from Γ wasn't calculated.", "The static permittivity is for a cell that keeps its shape, so it leaves out any part from a piezoelectric strain.", "The remaining notes are on the crystal's structure and ground state.", "The gap in r²SCAN is typically 20 to 30% too narrow, by our tests."], "structure": {"cell": {"a": 17.579, "b": 5.732, "c": 7.698, "beta": 90.75}, "sites": [["Sr", "2a", 0, 0, 0], ["Sr", "2b", 0, 0.9354, 0.5], ["Sr", "4c", 0.1591, 0.5645, 0.9672], ["Sr", "4c", 0.1733, 0.5452, 0.5043], ["Y", "4c", 0.157, 0.0405, 0.2463], ["Al", "4c", 0.013, 0.5006, 0.2267], ["Al", "4c", 0.1907, 0.0522, 0.7561], ["O", "2a", 0, 0.5041, 0], ["O", "4c", 0.0432, 0.216, 0.272], ["O", "4c", 0.0706, 0.6139, 0.6918], ["O", "4c", 0.0883, 0.7041, 0.2589], ["O", "4c", 0.1371, 0.0327, 0.9482], ["O", "4c", 0.1591, 0.0401, 0.5372], ["O", "4c", 0.2399, 0.3199, 0.7668], ["O", "4c", 0.2394, 0.3292, 0.227]], "relaxed_in": "r²SCAN", "starting_structure": "a calculated one from the Materials Project"}, "values": {"static_permittivity": 16.7, "electronic_permittivity": 3.27, "ionic_permittivity": 13.4, "refractive_index": 1.81, "principal_refractive_indices": [1.798, 1.809, 1.817], "birefringence": 0.019, "reflectance_below_the_gap": 0.083, "electronic_polarisability_Å3_per_formula_unit": 39.9, "static_permittivity_tensor": [[15.7, 0, 1.7], [0, 21.1, 0], [1.7, 0, 13.3]], "electronic_permittivity_tensor": [[3.29, 0, -0.01], [0, 3.23, 0], [-0.01, 0, 3.28]], "born_charges_e": [{"site": "Sr1", "mean": 2.48, "tensor": [[2.75, 0, 0.26], [0, 2.37, 0], [0.21, 0, 2.32]]}, {"site": "Sr2", "mean": 2.43, "tensor": [[2.55, 0, -0.25], [0, 2.29, 0], [-0.25, 0, 2.46]]}, {"site": "Sr3", "mean": 2.46, "tensor": [[2.46, -0.11, -0.12], [-0.13, 2.38, 0.03], [-0.07, 0.05, 2.53]]}, {"site": "Sr4", "mean": 2.43, "tensor": [[2.42, -0.19, -0.05], [-0.2, 2.37, -0.03], [-0.05, -0.03, 2.51]]}, {"site": "Y", "mean": 3.67, "tensor": [[3.83, 0.15, 0], [0.09, 3.55, 0], [0.06, -0.02, 3.63]]}, {"site": "Al1", "mean": 2.53, "tensor": [[2.61, -0.18, 0.05], [-0.03, 2.61, 0.06], [-0.02, 0.11, 2.36]]}, {"site": "Al2", "mean": 2.65, "tensor": [[2.35, 0.08, -0.11], [0.04, 2.66, -0.02], [-0.13, -0.01, 2.93]]}, {"site": "O1", "mean": -2.04, "tensor": [[-1.83, 0, -0.22], [0, -1.75, 0], [-0.09, 0, -2.53]]}, {"site": "O2", "mean": -2.16, "tensor": [[-2.23, 0.3, -0.03], [0.39, -2.42, 0.08], [-0.05, 0.13, -1.82]]}, {"site": "O3", "mean": -2.1, "tensor": [[-2.53, 0, 0.24], [0.04, -1.66, 0.14], [0.24, 0.15, -2.11]]}, {"site": "O4", "mean": -2.2, "tensor": [[-2.28, -0.49, -0.05], [-0.43, -2.39, -0.02], [-0.07, -0.06, -1.92]]}, {"site": "O5", "mean": -2.19, "tensor": [[-2.08, -0.03, 0.32], [-0.03, -1.86, 0.02], [0.22, 0, -2.63]]}, {"site": "O6", "mean": -2.15, "tensor": [[-1.76, -0.07, -0.29], [-0.1, -1.83, -0.02], [-0.16, 0, -2.87]]}, {"site": "O7", "mean": -2.2, "tensor": [[-2.31, -0.36, 0.05], [-0.44, -2.4, -0.01], [0.06, -0.05, -1.88]]}, {"site": "O8", "mean": -2.18, "tensor": [[-2.22, -0.47, 0.08], [-0.58, -2.46, 0.02], [0.04, -0.01, -1.85]]}], "infrared_active_frequencies_cm-1": [59, 64, 66, 73, 78, 88, 89, 94, 95, 106, 110, 110, 116, 127, 135, 139, 149, 150, 157, 158, 164, 166, 170, 178, 180, 186, 191, 199, 203, 213, 214, 218, 221, 232, 235, 247, 256, 257, 274, 278, 296, 296, 306, 306, 329, 347, 350, 353, 356, 362, 365, 399, 413, 427, 432, 442, 445, 456, 461, 473, 481, 487, 557, 689, 699, 713, 718, 724, 730, 733, 745, 753, 756, 779, 783, 818, 836, 910], "permittivity_that_each_adds": [1.1, 0.01, 0.54, 0.26, 0.13, 0.36, 0.11, 0.64, 1.15, 0.35, 0.0, 0.04, 0.94, 0.05, 0.7, 0.08, 0.3, 0.02, 0.02, 0.05, 0.17, 1.07, 0.67, 0.36, 0.02, 0.02, 0.06, 0.02, 0.22, 0.0, 0.04, 0.24, 0.25, 0.27, 0.1, 0.35, 0.47, 0.29, 0.36, 0.0, 0.0, 0.28, 0.01, 0.01, 0.0, 0.0, 0.03, 0.07, 0.01, 0.0, 0.0, 0.23, 0.01, 0.08, 0.03, 0.08, 0.04, 0.0, 0.0, 0.02, 0.0, 0.0, 0.0, 0.12, 0.04, 0.11, 0.01, 0.04, 0.03, 0.04, 0.01, 0.09, 0.02, 0.11, 0.0, 0.02, 0.01, 0.02], "other_optical_frequencies_cm-1": [], "highest_polar_longitudinal_frequency_cm-1": 928}, "ground_state": {"method": "r²SCAN", "program": "dft", "energy_above_hull_meV_per_atom": 0, "magnetic_order": "none"}, "notes_on_the_results": {"notes": ["Of the 13.4 that the ions add to the mean permittivity, 1.15 comes from the vibration at 95 cm⁻¹ (kinetic energy 61% Sr and 28% O) and 1.10 from that at 59 cm⁻¹ (91% Sr). The polar vibrations' mean frequency, weighted by what each adds and taken over inverse squares, is 111 cm⁻¹.", "The lowest optical vibration's kinetic energy is 91% Sr, and the highest one's 86% O and 14% Al."]}, "run_times": {"this_property": ["r²SCAN DFPT Γ-point phonons, permittivity and Born charges with their ground state (27 atoms, 24 k-points, further k-points of its own for the field's response): 1.9 min on 16 vCPUs (AMD EPYC)."]}}